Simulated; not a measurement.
{"formula": "Ba3Gd2O7", "space_group": "I4/mmm", "property": "shifts of the vibrations at Γ with pressure", "method": {"name": "harmonic modes at Γ, from force constants by displacements in r²SCAN, in cells with 2% less and more volume, with the shape and atoms relaxed, in the same magnetic order", "program": "The DFT code, with our own scripts for the modes and their slopes", "known_error": "In our only test on a metal, Sb, the slope was nearly twice the measured one, while in 14 insulators without moments, half of 62 measured slopes, all under 10 cm⁻¹ per GPa, were met within 0.4."}, "notes": ["A Grüneisen parameter is −d ln ν/d ln V, and a slope is that times the frequency over the bulk modulus, both at zero pressure and 0 K.", "Under 50 cm⁻¹ neither a Grüneisen parameter nor a slope counts as a value, since a small error in the forces can change them much.", "In our tests, two codes' Grüneisen parameters differed by up to 0.15 for lines above 170 cm⁻¹, and mostly by up to 0.4 for those from 90 to 150, and none under 90 was compared. For a line near 90 cm⁻¹ that pressure softens fast, they were −5.9 and −4.4.", "In our tests on 20 non-magnetic metals in r²SCAN, 1.5 times the k-points along each axis changed the highest line's Grüneisen parameter by 3% or less in 18, and by 10 and 14% in the other two.", "The k-points can move a metal's low modes far: in our tests a denser mesh raised one by half in one metal, and made a large imaginary one real in another.", "Wavevectors q are in the reciprocal axes of the conventional cell.", "The remaining notes are on the crystal's structure and ground state.", "Without a U, r²SCAN can turn an insulating oxide or halide with moments into a metal.", "r²SCAN can give a metal moments that are too large, or that the real one lacks, and can choose the wrong order."], "caution": "Some of these results are doubtful; see the notes after them.", "values": {"highest_mode_slope_cm-1_per_GPa": 10.4, "highest_mode_gruneisen_parameter": 1.96, "least_gruneisen_parameter_of_modes_from_50_cm-1": 0.11, "modes": [{"frequency_cm-1": 35, "symmetry": "Eu", "allowed_in": "infrared", "gruneisen_parameter": null, "slope_cm-1_per_GPa": null, "kinetic_energy_and_motion": "Ba 91%"}, {"frequency_cm-1": 51, "symmetry": "Eg", "allowed_in": "Raman", "gruneisen_parameter": 3.4, "slope_cm-1_per_GPa": 1.8, "kinetic_energy_and_motion": "Ba 78%, Gd 16%"}, {"frequency_cm-1": 66, "symmetry": "Eu", "allowed_in": "infrared", "gruneisen_parameter": 5.7, "slope_cm-1_per_GPa": 4.0, "kinetic_energy_and_motion": "Ba 44%, O 38%, Gd 17%"}, {"frequency_cm-1": 79, "symmetry": "Eg", "allowed_in": "Raman", "gruneisen_parameter": 3.7, "slope_cm-1_per_GPa": 3.1, "kinetic_energy_and_motion": "Gd 48%, O 41%"}, {"frequency_cm-1": 82, "symmetry": "A2u", "allowed_in": "infrared", "gruneisen_parameter": 4.1, "slope_cm-1_per_GPa": 3.5, "kinetic_energy_and_motion": "Ba 79%"}, {"frequency_cm-1": 120, "symmetry": "A2u", "allowed_in": "infrared", "gruneisen_parameter": 2.3, "slope_cm-1_per_GPa": 2.9, "kinetic_energy_and_motion": "Ba 69%, Gd 21%"}, {"frequency_cm-1": 129, "symmetry": "A1g", "allowed_in": "Raman", "gruneisen_parameter": 2.3, "slope_cm-1_per_GPa": 3.2, "kinetic_energy_and_motion": "Ba 76%, Gd 17%"}, {"frequency_cm-1": 136, "symmetry": "Eu", "allowed_in": "infrared", "gruneisen_parameter": 0.3, "slope_cm-1_per_GPa": 0.5, "kinetic_energy_and_motion": "O 79%"}, {"frequency_cm-1": 146, "symmetry": "A1g", "allowed_in": "Raman", "gruneisen_parameter": 1.6, "slope_cm-1_per_GPa": 2.4, "kinetic_energy_and_motion": "Gd 69%, Ba 23%"}, {"frequency_cm-1": 169, "symmetry": "Eg", "allowed_in": "Raman", "gruneisen_parameter": 0.4, "slope_cm-1_per_GPa": 0.7, "kinetic_energy_and_motion": "O 82%"}, {"frequency_cm-1": 170, "symmetry": "Eu", "allowed_in": "infrared", "gruneisen_parameter": 0.93, "slope_cm-1_per_GPa": 1.7, "kinetic_energy_and_motion": "O 100%"}, {"frequency_cm-1": 178, "symmetry": "B2u", "allowed_in": "neither Raman nor infrared", "gruneisen_parameter": 0.62, "slope_cm-1_per_GPa": 1.2, "kinetic_energy_and_motion": "O 100%"}, {"frequency_cm-1": 187, "symmetry": "B1g", "allowed_in": "Raman", "gruneisen_parameter": 0.61, "slope_cm-1_per_GPa": 1.2, "kinetic_energy_and_motion": "O 100%"}, {"frequency_cm-1": 197, "symmetry": "Eg", "allowed_in": "Raman", "gruneisen_parameter": 0.3, "slope_cm-1_per_GPa": 0.6, "kinetic_energy_and_motion": "O 75%, Gd 24%"}, {"frequency_cm-1": 207, "symmetry": "Eu", "allowed_in": "infrared", "gruneisen_parameter": 0.11, "slope_cm-1_per_GPa": 0.2, "kinetic_energy_and_motion": "O 66%, Gd 30%"}, {"frequency_cm-1": 221, "symmetry": "A2u", "allowed_in": "infrared", "gruneisen_parameter": 0.36, "slope_cm-1_per_GPa": 0.8, "kinetic_energy_and_motion": "O 69%, Gd 29%"}, {"frequency_cm-1": 274, "symmetry": "A1g", "allowed_in": "Raman", "gruneisen_parameter": 0.7, "slope_cm-1_per_GPa": 2.0, "kinetic_energy_and_motion": "O 88%"}, {"frequency_cm-1": 416, "symmetry": "A2u", "allowed_in": "infrared", "gruneisen_parameter": 1.75, "slope_cm-1_per_GPa": 7.7, "kinetic_energy_and_motion": "O 98%; stretches Gd–O"}, {"frequency_cm-1": 445, "symmetry": "A1g", "allowed_in": "Raman", "gruneisen_parameter": 1.63, "slope_cm-1_per_GPa": 7.7, "kinetic_energy_and_motion": "O 97%; stretches Gd–O"}, {"frequency_cm-1": 471, "symmetry": "A2u", "allowed_in": "infrared", "gruneisen_parameter": 1.72, "slope_cm-1_per_GPa": 8.5, "kinetic_energy_and_motion": "O 98%; stretches Gd–O"}, {"frequency_cm-1": 498, "symmetry": "Eg", "allowed_in": "Raman", "gruneisen_parameter": 2.0, "slope_cm-1_per_GPa": 10.5, "kinetic_energy_and_motion": "O 95%; stretches Gd–O"}, {"frequency_cm-1": 501, "symmetry": "Eu", "allowed_in": "infrared", "gruneisen_parameter": 1.96, "slope_cm-1_per_GPa": 10.4, "kinetic_energy_and_motion": "O 95%; stretches Gd–O"}], "bulk_modulus_GPa": 95, "percent_change_of_axes_for_1_percent_of_volume": {"a": 0.34, "c": 0.32}}, "structure": {"cell": {"a": 4.403, "c": 22.027}, "sites": [["Ba", "2a", 0, 0, 0], ["Ba", "4e", 0, 0, 0.1847], ["Gd", "4e", 0, 0, 0.4002], ["O", "2b", 0, 0, 0.5], ["O", "4e", 0, 0, 0.2999], ["O", "8g", 0, 0.5, 0.0982]], "relaxed_in": "r²SCAN", "starting_structure": "a calculated one from the Alexandria database"}, "ground_state": {"method": "r²SCAN", "program": "dft", "energy_above_hull_meV_per_atom": 100, "magnetic_order": "ferromagnetic", "kind_of_order_is_decided_in_this_method": false}, "notes_on_the_results": {"notes": ["If it's really a metal, free electrons largely hide the infrared lines.", "Its harmonic spectrum, by frozen waves, has a mode of 106i cm⁻¹ at q = (1/2, 1/2, 0), so the crystal may distort at 0 K, and all of this is for the undistorted structure. r²SCAN can invent an imaginary mode in a magnetic metal: in our test it gave a stable ferromagnet (hcp Co) a large one, in two programs.", "The remaining notes are on the crystal's structure and ground state.", "The magnetic order is undecided, since the lowest states are too close to rank with confidence."]}, "run_times": {"this_property": ["r²SCAN relaxation in a fixed cell, 5 runs (12 atoms, 512 k-points, spin-polarised): from 18 s (1 step) to 34 s (5 steps) on 16 vCPUs (AMD EPYC), summing to 2.3 min.", "r²SCAN finite-difference Γ-point phonons with their ground state, 3 runs (12 atoms, 512 k-points, spin-polarised): 7.5 to 11 min each on 16 vCPUs, summing to 29 min.", "Together these used 8.3 vCPU-hours."]}}